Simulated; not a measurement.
{"formula": "Cu2CdSiS4", "space_group": "I-42m", "property": "infrared spectrum", "method": {"name": "r²SCAN, from the harmonic vibrations at Γ and the Born charges", "program": "dft", "known_error": "In our tests of r²SCAN on 200 measured infrared and Raman lines of 41 crystals, half of the frequencies were within 1.6% and nine in ten within 7%, soft ones worst, but no intensity was compared with a measurement."}, "notes": ["By symmetry, the optical modes are 2A1 + 2B1, seen in Raman spectra alone; 4B2 + 6E, seen in both Raman and infrared spectra; and A2, seen in neither.", "Only a few kinds of bond are examined in naming a mode's motion, so it may also stretch others.", "The lines are at their harmonic, transverse frequencies. Stability away from Γ wasn't calculated. Intensities are areas, averaged over directions and for a mole of the formula as it's written. A relative one has the largest as 100, and is null where symmetry forbids the line. Brackets give the direction of the field that is absorbed. Only the main shares of the kinetic energy are given.", "The remaining notes are on the crystal's structure and ground state.", "r²SCAN puts Cu's and Ag's filled d levels too high, so such a compound's gap is typically 0.6 to 1.1 eV too narrow, and can close."], "values": {"infrared_active_lines": 10, "strongest_line_cm-1": 478, "its_intensity_km_per_mol": 1116, "total_intensity_km_per_mol": 2317, "highest_polar_longitudinal_frequency_cm-1": 532, "lines": [{"frequency_cm-1": 61, "symmetry": "E (⊥ c)", "relative_intensity": 1, "raman_active": true, "kinetic_energy": "Cd 45%, Cu 38%, S 16%"}, {"frequency_cm-1": 81, "symmetry": "B1", "relative_intensity": null, "raman_active": true, "kinetic_energy": "Cu 93%"}, {"frequency_cm-1": 86, "symmetry": "B2 (∥ c)", "relative_intensity": 0, "raman_active": true, "kinetic_energy": "Cd 64%, Cu 19%"}, {"frequency_cm-1": 114, "symmetry": "E (⊥ c)", "relative_intensity": 0, "raman_active": true, "kinetic_energy": "Cu 88%"}, {"frequency_cm-1": 163, "symmetry": "B2 (∥ c)", "relative_intensity": 5, "raman_active": true, "kinetic_energy": "Cu 49%, S 38%"}, {"frequency_cm-1": 184, "symmetry": "E (⊥ c)", "relative_intensity": 18, "raman_active": true, "kinetic_energy": "S 41%, Cu 26%, Si 17%"}, {"frequency_cm-1": 269, "symmetry": "E (⊥ c)", "relative_intensity": 7, "raman_active": true, "kinetic_energy": "S 85%"}, {"frequency_cm-1": 276, "symmetry": "A2", "relative_intensity": null, "raman_active": false, "kinetic_energy": "S 100%"}, {"frequency_cm-1": 281, "symmetry": "E (⊥ c)", "relative_intensity": 16, "raman_active": true, "kinetic_energy": "S 79%"}, {"frequency_cm-1": 296, "symmetry": "A1", "relative_intensity": null, "raman_active": true, "kinetic_energy": "S 100%"}, {"frequency_cm-1": 301, "symmetry": "B1", "relative_intensity": null, "raman_active": true, "kinetic_energy": "S 93%"}, {"frequency_cm-1": 312, "symmetry": "B2 (∥ c)", "relative_intensity": 9, "raman_active": true, "kinetic_energy": "S 84%"}, {"frequency_cm-1": 384, "symmetry": "A1", "relative_intensity": null, "raman_active": true, "kinetic_energy": "S 100%"}, {"frequency_cm-1": 478, "symmetry": "E (⊥ c)", "relative_intensity": 100, "raman_active": true, "kinetic_energy": "Si 60%, S 40%", "motion": "stretches Si–S"}, {"frequency_cm-1": 505, "symmetry": "B2 (∥ c)", "relative_intensity": 50, "raman_active": true, "kinetic_energy": "Si 64%, S 36%", "motion": "stretches Si–S"}]}, "structure": {"cell": {"a": 5.457, "c": 10.252}, "sites": [["Cu", "4d", 0, 0.5, 0.25], ["Cd", "2a", 0, 0, 0], ["Si", "2b", 0, 0, 0.5], ["S", "8i", 0.2186, 0.2186, 0.3705]], "relaxed_in": "r²SCAN", "starting_structure": "a calculated one from the Alexandria database"}, "ground_state": {"method": "r²SCAN", "program": "dft", "energy_above_hull_meV_per_atom": 0, "magnetic_order": "none"}, "notes_on_the_results": {"notes": ["The Born charges, as means over directions and each element's atoms, are 0.71 for Cu, 2.34 for Cd, 2.98 for Si and −1.69 for S. A line's dipole needn't follow from the mean Born charges, since their principal values run from −2.58 to −1.02 for S."]}, "run_times": {"this_property": ["r²SCAN DFPT Γ-point phonons, permittivity and Born charges with their ground state (8 atoms, 147 k-points, further k-points of its own for the field's response): 37 s on 16 vCPUs (AMD EPYC)."]}}